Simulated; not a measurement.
{"formula": "K3CeCd2O6", "space_group": "C2/m", "property": "relaxed structure and formation energy", "method": {"name": "r²SCAN", "program": "dft", "known_error": "On oxides and halides in our tests, it missed measured formation enthalpies by 0.07 eV per atom and volumes by 1% on average. Its competing phases and elements may have used any of our builds. Put on one zero, their energies agreed within 0.13 meV per atom in nine of ten, but about one magnetic run in fifty ended in another state."}, "notes": ["A learned potential took the relaxation's first steps, and DFT finished it. No distortion of lower symmetry was looked for, except any that an order of spins or orbitals brings, so the crystal may be unstable against one.", "The hull is built from a list of measured and predicted phases of these elements, in the same method. Most of those were relaxed by a learned potential and then loosely by DFT, which in a few left the potential's cell as it was.", "A label such as K1 counts that element's sites, in the structure's order.", "The formation energy is relative to bcc K, fcc Ce, hcp Cd and O₂ molecules.", "Our list of phases has no other structure of this formula, so none was compared.", "By the formula's charges, its anions' p bands have holes, which r²SCAN tends to spread too far. A real crystal would probably trap those, on single anions or between two, and so have a wider gap.", "r²SCAN can choose the wrong magnetic order, or give one to a crystal that really has none."], "caution": "Some of these results are doubtful; see the notes after them.", "values": {"formation_energy_eV_per_atom": -1.871, "energy_above_hull_meV_per_atom": 66, "cohesive_energy_eV_per_atom": 4.01, "band_gap_eV": 0.11, "gap_is_direct": false, "least_direct_gap_eV": 0.14, "density_g_per_cm3": 5.07, "volume_Å3_per_atom": 15.79, "magnetic_order": "ferromagnetic", "kind_of_order_is_decided_in_this_method": false, "net_moment_μB_per_formula_unit": 1.0, "dimensions_of_bonding": 3, "is_polar": false, "nearest_neighbours_Å": {"Ce–O": 2.24, "Cd–O": 2.27, "K–O": 2.72}, "neighbours": {"K1": "6 O (4 at 2.72 and 2 at 2.73 Å) [KO₆ octahedron, angles 76 to 104°]", "K2": "6 O (2 at 2.72, 2 at 2.74 and 2 at 2.75 Å) [KO₆ octahedron, angles 75 to 105°]", "Ce": "6 O (2 at 2.24 and 4 at 2.30 Å) [CeO₆ octahedron, angles 86 to 94°]", "Cd": "6 O (2 at 2.27 and 4 at 2.39 Å) [CdO₆ octahedron, angles 82 to 96°]", "O1": "1 Ce at 2.24 Å, 2 Cd at 2.39 Å and 3 K (1 at 2.73 and 2 at 2.75 Å)", "O2": "2 Cd at 2.27 and 2.39 Å, 1 Ce at 2.30 Å and 3 K (2 at 2.72 and 1 at 2.74 Å)"}, "shortest_distances_of_other_pairs_Å": {"K–K": 3.33, "Ce–Cd": 3.41, "Cd–Cd": 3.42, "K–Cd": 3.63, "K–Ce": 3.69}, "lowest_mixture_of_other_formulas": [{"formula": "K2CeO3", "space_group": "C2/m", "share_of_atoms": 0.5, "formation_energy_eV_per_atom": -2.642, "structure_is_by_analogy": true}, {"formula": "CdO", "space_group": "Fm-3m", "share_of_atoms": 0.333, "formation_energy_eV_per_atom": -1.257, "structure_is_from": "the Materials Project"}, {"formula": "K2O2", "space_group": "Cmce", "share_of_atoms": 0.167, "formation_energy_eV_per_atom": -1.18, "structure_is_from": "the Materials Project"}], "energy_above_that_mixture_meV_per_atom": 66}, "structure": {"cell": {"a": 5.873, "b": 10.415, "c": 6.468, "beta": 106.74}, "sites": [["K", "2a", 0, 0, 0], ["K", "4g", 0, 0.325, 0], ["Ce", "2d", 0, 0.5, 0.5], ["Cd", "4h", 0, 0.1658, 0.5], ["O", "4i", 0.2484, 0, 0.7031], ["O", "8j", 0.2334, 0.3386, 0.6938]], "relaxed_in": "r²SCAN", "before_relaxation": {"source": "a calculated one from the Alexandria database", "space_group": "C2/m", "cell": {"a": 5.952, "b": 10.528, "c": 6.547, "beta": 106.73}, "sites": [["K", "2a", 0, 0, 0], ["K", "4g", 0, 0.3254, 0], ["Ce", "2d", 0, 0.5, 0.5], ["Cd", "4h", 0, 0.1663, 0.5], ["O", "4i", 0.2513, 0, 0.7017], ["O", "8j", 0.2313, 0.3403, 0.6953]]}}, "notes_on_the_results": {"notes": ["Through its 6 O, Ce shares edges with 6 Cd. Through its 6 O, Cd shares edges with 3 Ce and 3 Cd. That count leaves out K.", "The magnetic order is undecided, since an order that lay near or below parallel spins in rougher runs has no final run on this structure.", "A distortion to a lower symmetry strains the crystal by up to 2.3% and shifts atoms by up to 0.08 Å, which is averaged out in the structure that is given.", "The band gap is indirect, from a point near k = (0.23, 0.42, −0.35) to a point near k = (0.33, 0.33, −0.58). At their nearest, the two edges' k-points lie 0.24 Å⁻¹ apart. Both edges of the gap belong to the minority spin. The least direct gap within one spin lies at a point near k = (0.26, 0.37, −0.37). Here k is in the reciprocal axes of the conventional cell."]}, "run_times": {"relaxation_and_ground_state": ["The learned potential PET-MAD, first guess at the structure, which DFT may not use (12 atoms): 18 s on 4 vCPUs (AMD EPYC).", "r²SCAN single point, 2 runs (12 atoms): 19 s (180 k-points, light settings) and 24 s (60 k-points, spin-polarised) on 4 vCPUs (Intel Xeon).", "r²SCAN single point, 24 runs (spin-polarised): from 10 s (12 atoms, 180 k-points, light settings) to 2.5 min (24 atoms, 320 k-points) on 16 vCPUs (Intel Xeon), summing to 13 min.", "r²SCAN relaxation, 2 runs (spin-polarised, 7 steps): 38 s (12 atoms, 200 k-points) and 76 s (24 atoms, 60 k-points) on 16 vCPUs (Intel Xeon).", "r²SCAN single point, 2 runs (24 atoms, 320 k-points, spin-polarised): 2.7 to 4.7 min each on 16 vCPUs (Intel Xeon).", "r²SCAN single point (12 atoms, 210 k-points, spin-polarised): 4.8 min on 4 vCPUs (Intel Xeon).", "r²SCAN relaxation (24 atoms, 60 k-points, spin-polarised, 4 steps): 3.9 min on 16 vCPUs (Intel Xeon).", "r²SCAN single point with band energies, 3 runs (12 atoms, 210 k-points, spin-polarised): from 98 s (bands at 15 k-points) to 6.9 min (bands at 377 k-points) on 4 vCPUs (Intel Xeon), summing to 12 min.", "Together these used 8.3 vCPU-hours."]}}